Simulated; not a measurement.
{"formula": "Cu2BeGeTe4", "space_group": "I-4", "property": "effective masses", "method": {"name": "r²SCAN+rVV10 without spin–orbit coupling or phonons, as the bare bands' conductivity masses, averaged over each edge's carriers at 300 K", "program": "The DFT code and BoltzTraP2 26.3.1"}, "notes": ["A carrier's mass is the harmonic mean over directions.", "The distance to the next band is the least at one k-point, among the states within 0.1 eV of the edge.", "Spin–orbit coupling on its heavy atoms can change the masses markedly.", "Coordinates of k are in the reciprocal axes of the conventional cell.", "The remaining notes are on the crystal's structure and ground state.", "r²SCAN+rVV10 puts Cu's and Ag's filled d levels too high, so such a compound's gap is typically 0.6 to 1.1 eV too narrow, and can close.", "With spin–orbit coupling a gap in r²SCAN+rVV10 is usually too narrow, so it needn't be nearer the real one than the gap without."], "caution": "Some of these results are doubtful; see the notes after them.", "values": {"electron_mass_mₑ": 0.21, "electron_masses_by_direction_mₑ": {"in the ab plane": 0.22, "along c": 0.21}, "electron_density_of_states_mass_mₑ": 0.34, "effective_density_of_conduction_states_at_300_K_per_cm3": 5.1e+18, "conduction_bottom_at": "zone-boundary point k = (0.5, 0.5, 0)", "distance_to_the_next_conduction_band_eV": 2.15, "hole_mass_mₑ": 0.4, "hole_masses_by_direction_mₑ": {"in the ab plane": 0.4, "along c": 0.38}, "hole_density_of_states_mass_mₑ": 0.85, "effective_density_of_valence_states_at_300_K_per_cm3": 2e+19, "valence_top_at": "Γ", "distance_to_the_next_valence_band_eV": 0.0}, "structure": {"cell": {"a": 5.9, "c": 11.6}, "sites": [["Cu", "2a", 0, 0, 0], ["Cu", "2c", 0, 0.5, 0.25], ["Be", "2b", 0, 0, 0.5], ["Ge", "2d", 0, 0.5, 0.75], ["Te", "8g", 0.237, 0.2483, 0.3821]], "relaxed_in": "r²SCAN+rVV10", "starting_structure": "a calculated one, made by putting other elements into a structure from the Materials Project or the Crystallography Open Database and relaxing it with the learned potential PET-OMat"}, "ground_state": {"method": "r²SCAN+rVV10", "program": "dft", "energy_above_hull_meV_per_atom": 10, "magnetic_order": "none"}, "notes_on_the_results": {"notes": ["The gap of these bands, 0.18 eV, is well under HSE06's with spin–orbit coupling, 0.47, so a light band's mass is probably too light."], "on_the_method": {"known_error": "These bands' gap is far from HSE06's, which our tests don't cover, and a light band's mass can then be off by a factor of two or more."}}, "run_times": {"this_property": ["r²SCAN+rVV10 single point with band energies (8 atoms, 128 k-points, bands at 39 k-points): 22 s on 4 vCPUs (AMD EPYC).", "r²SCAN+rVV10 single point with band energies, 5 runs (8 atoms, 128 k-points): from 16 s (bands at 246 k-points) to 29 s (bands at 263 k-points) on 16 vCPUs (AMD EPYC), summing to 1.8 min.", "BoltzTraP2, band interpolation and Boltzmann transport (8 atoms, 4 bands, 769 irreducible k-points): 27 s on 4 vCPUs (AMD EPYC).", "Together these used 32 vCPU-minutes."]}}